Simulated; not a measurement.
{"formula": "MnPt3Cu", "space_group": "Cmcm", "property": "magnetic ground state among collinear orders", "method": {"name": "r²SCAN", "program": "dft", "known_error": "On metals of V to Ni other than oxides and halides in our tests, it told rightly whether a magnet has a net moment or is an antiferromagnet in 82 of 96, made strong magnets' net moments 14% too large on average, and gave moments to 13 of 22 that have no magnetic order. Its competing phases and elements may have used any of our builds. Put on one zero, their energies agreed within 0.13 meV per atom in nine of ten, but about one magnetic run in fifty ended in another state."}, "notes": ["The moments are spins alone, and a site's is that within a sphere whose radius is about 0.4 of its atom's shortest bond.", "A label such as Pt2 counts that element's sites, in the structure's order.", "The values with spin–orbit coupling rest on a further run, with no atom moved and the spins started along c. All the others leave it out.", "Plain r²SCAN's moments in the antiferromagnetic metals that we tested were about right where the measured ones are large, but 1 to 2 μB too high where those are about 2 μB or less. Plain r²SCAN also gives moments, small or large, to many metals that have no magnetic order."], "caution": "Some of these results are doubtful; see the notes after them.", "structure": {"cell": {"a": 3.909, "b": 18.75, "c": 3.899}, "sites": [["Mn", "4c", 0, 0.1519, 0.25], ["Pt", "4c", 0, 0.5544, 0.25], ["Pt", "4c", 0, 0.7499, 0.25], ["Pt", "4c", 0, 0.9442, 0.25], ["Cu", "4c", 0, 0.3484, 0.25]], "relaxed_in": "r²SCAN", "starting_structure": "a calculated one from the Alexandria database"}, "values": {"magnetic_order": "antiferromagnetic", "kind_of_order_is_decided_in_this_method": true, "net_moment_μB_per_formula_unit": 0.0, "site_moments_μB": {"Mn": [3.93, -3.93], "Pt2": [0.03, -0.03], "Pt3": [0.09, -0.09]}, "with_spin_orbit": {"sizes_of_spin_moments_μB": {"Mn": 3.91}}, "without_it_on_the_same_k_points": {"sizes_of_spin_moments_μB": {"Mn": 3.92}}, "list_of_orders": [{"order": "the ground state's order (spins opposed in none of the Mn–Mn pairs at 3.90 Å, all at 3.92 Å, half at 4.59 Å and none at 6.04 Å)", "energy_meV_per_magnetic_atom": -95}, {"order": "spins opposed in none of the Mn–Mn pairs at 3.90 Å, none at 3.92 Å, all at 4.59 Å and none at 6.04 Å", "energy_meV_per_magnetic_atom": -91}, {"order": "spins opposed in none of the Mn–Mn pairs at 3.90 Å, none at 3.92 Å, all at 4.59 Å and all at 6.04 Å", "energy_meV_per_magnetic_atom": -91}, {"order": "spins opposed in all of the Mn–Mn pairs at 3.90 Å, none at 3.92 Å, half at 4.59 Å and half at 6.04 Å", "energy_meV_per_magnetic_atom": -87}, {"order": "parallel spins", "energy_meV_per_magnetic_atom": 0}]}, "ground_state": {"method": "r²SCAN", "program": "dft", "energy_above_hull_meV_per_atom": 32}, "notes_on_the_results": {"notes": ["By their coarse meshes of k-points, the list's energies can be several meV off.", "Spins are opposed in half of the Mn–Mn pairs at 3.90 Å and in half at 4.60 Å. The spins form (110) layers 1.2 to 2.7 Å apart, two up and two down.", "This is the lowest state found from eight collinear starts. The list's distances and energies, per Mn, are from rougher runs with fewer k-points, on the structure relaxed from parallel spins. With the two compared states relaxed and with the full k-points, this state lies 100 meV per Mn below parallel spins. The list leaves out further states, from −79 up.", "By our own fit to the orders' energies, the couplings compete. So a non-collinear order, which this search leaves out, is likely to be lower."]}}